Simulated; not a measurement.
{"formula": "Ca3VN3", "space_group": "Cmcm", "property": "surface energy and band edges", "of": {"face": "(1 1 0)", "termination": "Ca, with N at 0.12 Å and Ca at 0.41 Å beneath it as cut"}, "method": {"name": "r²SCAN on a slab, with HSE06 for the band edges that are marked so", "program": "dft", "known_error": "In our tests on ten faces, ionisation energies were on average 0.4 eV off in HSE06 and 0.8 in r²SCAN, and up to 1.1 and 1.7 too low (MgO), and seven faces' affinities 0.3 and 0.4 eV off on average, and up to 0.9 and 1.2; the surface energy is untested."}, "notes": ["The band edges are the crystal's own, and leave out the face's states in the gap.", "The cut breaks 23.7 Ca–N (2.43 to 2.81 Å) bonds per nm², for the two new faces together.", "The slab is bare and stoichiometric. A learned potential (PET-OMat) chose its cut and starting positions, from which r²SCAN relaxed it, with its middle held. A reconstruction may have been missed."], "caution": "Some of these results are doubtful; see the notes after them.", "structure": {"cell": {"a": 8.49, "b": 10.329, "c": 5.053}, "sites": [["Ca", "4c", 0, 0.1083, 0.25], ["Ca", "8g", 0.2138, 0.3848, 0.25], ["V", "4c", 0, 0.6973, 0.25], ["N", "4c", 0, 0.8728, 0.25], ["N", "8g", 0.1928, 0.6241, 0.25]], "relaxed_in": "r²SCAN", "starting_structure": "a measured one from the Crystallography Open Database", "slab": {"atoms": 84, "thickness_A": 19.7, "surface_cell": {"a": 6.69, "b": 10.11, "gamma": 90.0}}}, "values": {"surface_energy_J_per_m2": 1.42, "ionisation_energy_eV": 2.24, "electron_affinity_eV": 1.18, "ionisation_energy_hse06_eV": 2.57, "electron_affinity_hse06_eV": 0.69, "gap_at_face_eV": 0.72, "empty_surface_states_below_conduction_bottom_eV": 0.34, "tensile_surface_stress_averaged_over_directions_N_per_m": -1.7, "outer_atoms_move_out_from_slab_middle_A": {"Ca": {"least": -0.07, "greatest": 0.07}}}, "ground_state": {"method": "r²SCAN", "program": "dft", "energy_above_hull_meV_per_atom": 0, "magnetic_order": "none"}, "notes_on_the_results": {"notes": ["Relaxing doubles the face's cell.", "It moves N atoms by up to 2.2 Å, so the values are of a face that has rearranged, and may no longer end as it was cut.", "The surface stress isn't converged with thickness: a thinner slab gives -1.9 N/m.", "The remaining notes are on the crystal's structure and ground state.", "At its size, the gap in r²SCAN is typically 20 to 40% too narrow, by our tests, and can be under half the real one."]}, "run_times": {"this_property": ["The learned potential PET-OMat, first guess at the structure, which DFT may not use (14 atoms): 14 s on 4 vCPUs (Intel Xeon).", "The learned potential PET-OMat, screening and relaxations of candidate slabs, 3 runs (at most 128 atoms): from 37 s (1 face) to 5.0 min (12 faces) on 16 vCPUs, summing to 8.1 min.", "r²SCAN relaxation in a fixed cell, 3 runs (cell with vacuum): from 28 s (28 atoms, 8 k-points, 6 steps) to 1.8 min (42 atoms, 8 k-points, 4 steps) on 4 vCPUs, summing to 2.9 min.", "r²SCAN single point, 7 runs: from 8 s (14 atoms, 60 k-points) to 83 s (42 atoms, 12 k-points, cell with vacuum) on 4 vCPUs, summing to 4.4 min.", "r²SCAN single point with band energies, 3 runs (cell with vacuum): from 33 s (42 atoms, 12 k-points, bands at 22 k-points) to 2.6 min (84 atoms, 15 k-points, bands at 17 k-points) on 16 vCPUs (AMD EPYC), summing to 4.0 min.", "HSE06 single point with band energies (14 atoms, 64 k-points, bands at 2 k-points): 21 s on 16 vCPUs (AMD EPYC).", "r²SCAN single point with band energies, 2 runs (14 atoms, bands at 1 k-point): 5 s (36 k-points) and 7 s (64 k-points) on 4 vCPUs (AMD EPYC 9R45).", "HSE06 single point (28 atoms, 6 k-points, cell with vacuum): 3.3 min on 16 vCPUs (AMD EPYC).", "r²SCAN relaxation in a fixed cell, 3 runs (cell with vacuum): from 25 s (56 atoms, 16 k-points, 5 steps) to 2.2 min (84 atoms, 12 k-points, 6 steps) on 16 vCPUs (AMD EPYC), summing to 3.5 min.", "r²SCAN single point, 5 runs (cell with vacuum): from 10 s (42 atoms, 9 k-points) to 94 s (84 atoms, 15 k-points) on 16 vCPUs (AMD EPYC), summing to 3.2 min.", "HSE06 single point, 2 runs (cell with vacuum): 48 s (42 atoms, 9 k-points) and 2.2 min (56 atoms, 6 k-points) on 16 vCPUs (AMD EPYC).", "Together these used 7.3 vCPU-hours.", "These runs were for 3 cuts of its faces together."]}}